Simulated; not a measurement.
{"formula": "CaMoN2", "space_group": "P6_3/mmc", "property": "spin–orbit splittings at the band edges", "method": {"name": "r²SCAN with spin–orbit coupling", "program": "dft", "known_error": "In our tests on 11 semiconductors with no atom heavier than tellurium, r²SCAN's split-off energies were typically 5% under the measured ones (in Carrier and Wei, arXiv:cond-mat/0403409), while its gaps are usually too narrow, and its spin splittings have had only one test against measurement (Sakano et al., arXiv:1205.3005)."}, "notes": ["The bands, and so the gap, were made self-consistent with spin–orbit coupling, with no atom moved.", "The crystal has an inversion, which with time reversal keeps every level twofold, so no band's spins are split."], "caution": "The crystal's structure or ground state is in some doubt; see the notes after the results.", "values": {"r²SCAN_gap_without_the_coupling_eV": 0.15, "r²SCAN_gap_with_the_coupling_eV": 0.15, "valence_top_at": "Γ", "conduction_bottom_at": "K", "valence_spin_splitting_meV": 0, "valence_spin_splitting_coefficient_α_eV_Å": 0, "conduction_spin_splitting_meV": 0, "conduction_spin_splitting_coefficient_α_eV_Å": 0}, "structure": {"cell": {"a": 3.02, "c": 11.372}, "sites": [["Ca", "2a", 0, 0, 0], ["Mo", "2c", "1/3", "2/3", 0.25], ["N", "4f", "1/3", "2/3", 0.6401]], "relaxed_in": "r²SCAN", "starting_structure": "a guess, made by putting other elements into another crystal's structure, and relaxing or resizing it with learned potentials"}, "ground_state": {"method": "r²SCAN", "program": "dft", "energy_above_hull_meV_per_atom": 0, "magnetic_order": "none"}, "notes_on_the_results": {"notes": ["Without the coupling, neither edge is a threefold level that lies clear of the other bands, so no split-off energy is given.", "The remaining notes are on the crystal's structure and ground state.", "In r²SCAN, a gap as narrow as this crystal's is often half the real one, or less."]}, "run_times": {"this_property": ["r²SCAN+SOC single point with band energies (8 atoms, 243 k-points, with a search for the band edges over many further k-points): 6 s on 16 vCPUs (AMD EPYC)."]}}